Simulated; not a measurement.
{"formula": "Hf2GaC", "space_group": "R-3m", "property": "surface energy and work function", "of": {"face": "(1 0 -1 1)", "terminations": ["Ga, with Hf at 0.64 Å beneath it as cut", "Hf, with C at 0.77 Å beneath it as cut"]}, "method": {"name": "r²SCAN on a slab", "program": "dft", "known_error": "In our r²SCAN tests, work functions were 0.2 eV too low on average and up to 0.7 (37 faces of 16 crystals), and five elements' mean surface energies within 21% of measurement; compounds' are untested."}, "notes": ["The surface stress is rough: in our test on one face of a metal, it went from 0.8 to 1.9 N/m with the mesh and the thickness.", "The cut breaks 26.2 Hf–Hf (3.14 to 3.28 Å), 13.1 Hf–Ga (2.91 Å), 8.7 Ga–Ga (3.28 Å) and 8.7 Hf–C (2.27 Å) bonds per nm², for the two new faces together.", "The slab's two sides differ, so its energy and stress are their means, and any pair of numbers is in the order of the terminations.", "The slab is bare and stoichiometric. A learned potential (PET-OMat) chose its cut and starting positions, from which r²SCAN relaxed it, with its middle held. A reconstruction may have been missed, and no other thickness was tried.", "The values leave out spin–orbit coupling."], "caution": "The crystal's structure or ground state is in some doubt; see the notes after the results.", "structure": {"cell": {"a": 3.278, "c": 20.782}, "sites": [["Hf", "6c", 0, 0, 0.2268], ["Ga", "3a", 0, 0, 0], ["C", "3b", 0, 0, 0.5]], "relaxed_in": "r²SCAN", "starting_structure": "a calculated one from the Alexandria database", "slab": {"atoms": 24, "thickness_A": 16.9, "surface_cell": {"a": 3.28, "b": 7.18, "gamma": 103.2}}}, "values": {"mean_surface_energy_J_per_m2": 2.36, "work_function_eV": [3.76, 3.47], "mean_tensile_surface_stress_averaged_over_directions_N_per_m": 0.9, "outer_atoms_move_out_from_slab_middle_A": [{"Ga": -0.5}, {"Hf": -0.2}]}, "ground_state": {"method": "r²SCAN", "program": "dft", "energy_above_hull_meV_per_atom": 43, "magnetic_order": "none"}, "notes_on_the_results": {"notes": ["Another cut of this face gives 2.3 J/m².", "The remaining notes are on the crystal's structure and ground state.", "Another structure of this formula, one built by analogy with a form of Hf₂InC, in space group P6_3/mmc, lies 22 meV per atom below the crystal."]}, "run_times": {"this_property": ["The learned potential PET-OMat, first guess at the structure, which DFT may not use (4 atoms): 7 s on 4 vCPUs (AMD EPYC).", "The learned potential PET-OMat, screening and relaxations of candidate slabs, 3 runs (at most 112 atoms): from 29 s (1 face) to 3.7 min (12 faces) on 16 vCPUs (AMD EPYC), summing to 5.2 min.", "r²SCAN relaxation in a fixed cell, 3 runs (cell with vacuum, 6 steps): from 37 s (24 atoms, 55 k-points) to 1.9 min (48 atoms, 33 k-points) on 16 vCPUs (AMD EPYC), summing to 4.5 min.", "r²SCAN relaxation in a fixed cell (8 atoms, 121 k-points, cell with vacuum, 5 steps): 24 s on 4 vCPUs (AMD EPYC).", "r²SCAN single point, 4 runs: from 36 s (8 atoms, 1,632 k-points) to 2.4 min (48 atoms, 68 k-points, cell with vacuum) on 16 vCPUs (AMD EPYC), summing to 5.8 min.", "r²SCAN single point, 4 runs: from 23 s (8 atoms, 289 k-points, cell with vacuum) to 65 s (4 atoms, 3,264 k-points) on 4 vCPUs (AMD EPYC), summing to 3.0 min.", "Together these used 4.3 vCPU-hours.", "These runs were for 4 cuts of its faces together."]}}